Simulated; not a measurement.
{"formula": "Cs3PdAu2Br9", "space_group": "P-3m1", "property": "plasma frequency and Fermi velocity", "method": {"name": "r²SCAN+rVV10", "program": "The DFT code and BoltzTraP2 26.3.1", "known_error": "In our tests on 28 metals, its plasma frequencies missed the measured ones by 13% in the median and were mostly too high, most of all in the magnets Fe and FeSn, at 1.7 and 2.6 times the measured."}, "notes": ["BoltzTraP2 interpolated the bands from 60 irreducible k-points. The sums over the Fermi surface are at 300 K, without spin–orbit coupling. The plasma frequency is Drude's, unscreened. All electrons are taken to have one mean free path λ, which isn't calculated. Correlations that make electrons heavier are left out."], "caution": "The crystal's structure or ground state is in some doubt; see the notes after the results.", "structure": {"cell": {"a": 7.528, "c": 9.198}, "sites": [["Cs", "1a", 0, 0, 0], ["Cs", "2d", "1/3", "2/3", 0.3326], ["Pd", "1b", 0, 0, 0.5], ["Au", "2d", "1/3", "2/3", 0.8294], ["Br", "3e", 0.5, 0, 0], ["Br", "6i", 0.1631, 0.8369, 0.6616]], "relaxed_in": "r²SCAN+rVV10", "starting_structure": "a calculated one from the Alexandria database"}, "values": {"plasma_frequency_eV": 3.19, "rms_fermi_velocity_1e5_m_per_s": 7.43, "resistivity_times_mean_free_path_1e-16_ohm_m2": 37.2, "lowest_plasma_frequency_eV": 3.15, "highest_plasma_frequency_eV": 3.26, "resistivity_times_mean_free_path_along_best_axis_1e-16_ohm_m2": 35.9, "resistivity_times_mean_free_path_along_worst_axis_1e-16_ohm_m2": 37.9}, "ground_state": {"method": "r²SCAN+rVV10", "program": "dft", "energy_above_hull_meV_per_atom": 22, "magnetic_order": "none"}, "notes_on_the_results": {"notes": ["The plasma frequency is 3.15 eV in the ab plane and 3.26 along c, with a root mean square of 3.19. On their own k-mesh, these sums have 0.21 states per eV and atom at the Fermi level.", "The resistivity times λ is 37.9 × 10⁻¹⁶ Ω m² in the ab plane and 35.9 along c, with a harmonic mean of 37.2.", "The remaining notes are on the crystal's structure and ground state.", "In our runs, under 1% of the halogen-rich crystals that began from a measured structure were metals without moments. So the real crystal may distort, split its valences or take moments, and have a gap, though HSE06 seldom opened one in such a metal's own structure."]}, "run_times": {"this_property": ["r²SCAN+rVV10 single point with band energies, 3 runs (15 atoms, 135 k-points): from 13 s (bands at 24 k-points) to 41 s (bands at 320 k-points) on 16 vCPUs (Intel Xeon), summing to 72 s.", "BoltzTraP2, band interpolation and Boltzmann transport, 2 runs (15 atoms, 4 bands): 3 s (60 irreducible k-points) and 4 s (24 irreducible k-points) on 4 vCPUs (Intel Xeon).", "Together these used 20 vCPU-minutes."]}}